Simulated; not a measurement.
{"formula": "FeCoZn", "space_group": "I4mm", "property": "magnetic ground state among collinear orders", "method": {"name": "r²SCAN", "program": "dft", "known_error": "On metals of V to Ni other than oxides and halides in our tests, it told rightly whether a magnet has a net moment or is an antiferromagnet in 82 of 96, made strong magnets' net moments 14% too large on average, and gave moments to 13 of 22 that have no magnetic order. Its competing phases and elements may have used any of our builds. Put on one zero, their energies agreed within 0.13 meV per atom in nine of ten, but about one magnetic run in fifty ended in another state."}, "notes": ["The moments are spins alone, and a site's is that within a sphere whose radius is about 0.4 of its atom's shortest bond.", "Moments that are too large can reverse the polarisation's sign, as they do in iron.", "r²SCAN puts the magnetic metals Cr, Fe and Co too low in energy beside many of their compounds, so one that has been made can seem unstable, most of all where that element is among its competing phases.", "In our tests r²SCAN made most magnetic metals' net moments too large, a few by over half. A weak moment can be several times too large, and even a large one may not be real."], "caution": "Some of these results are doubtful; see the notes after them.", "values": {"magnetic_order": "ferromagnetic", "kind_of_order_is_decided_in_this_method": true, "net_moment_μB_per_formula_unit": 4.6, "magnetisation_T": 1.48, "site_moments_μB": {"Fe": 2.99, "Co": 1.84, "Zn": -0.05}, "spin_polarisation_at_fermi_level_percent": -62, "list_of_orders": [{"order": "parallel spins", "energy_meV_per_magnetic_atom": 0}, {"order": "spins opposed in none of the Co–Fe pairs at 2.41 Å, all at 2.95 Å and none of the Fe–Fe pairs at 2.95 Å", "energy_meV_per_magnetic_atom": 52}, {"order": "spins opposed in 1/4 of the Co–Fe pairs at 2.41 Å, none at 2.95 Å and half of the Fe–Fe pairs at 2.95 Å", "energy_meV_per_magnetic_atom": 140}]}, "structure": {"cell": {"a": 2.947, "c": 8.355}, "sites": [["Fe", "2a", 0, 0, 0], ["Co", "2a", 0, 0, 0.3554], ["Zn", "2a", 0, 0, 0.6818]], "relaxed_in": "r²SCAN", "starting_structure": "a calculated one from the Alexandria database"}, "ground_state": {"method": "r²SCAN", "program": "dft", "energy_above_hull_meV_per_atom": 118}, "notes_on_the_results": {"notes": ["By their coarse meshes of k-points, the list's energies can be several meV off.", "The polarisation is averaged over about 0.1 eV, and is negative since it favours the minority spin.", "This is the lowest state found from 11 collinear starts. The list's distances and energies, per Fe or Co atom, are from rougher runs with fewer k-points, on the structure relaxed from parallel spins. With the two compared states relaxed and with the full k-points, the best other state lies 43 meV per Fe or Co atom higher. The list leaves out further states, from +264 up."]}}